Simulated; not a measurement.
{"series": "The residual resistivity of Ni2Al3 (D513) with O between the sites (begun at the place that a learned potential chose)", "what_changes": "their number", "about": "These values are gathered from the members' own records, and the series may have further members that aren't given here. A pair of members is compared in the methods that have both. The methods disagree on it if two put it in opposite orders, each by more than any stated margin, and it's otherwise too close to tell if one is within that margin. Signs are counted likewise. A percentage is null where the mean size is within the margin. Agreement between methods doesn't show that they're right.", "quantities": [{"quantity": "the residual resistivity, in µΩ·cm", "methods_and_checks": ["The Kubo–Greenwood formula on plane-wave DFT in VASP, with our own extrapolation from an added scattering rate η to none, in three random supercells of about 200 sites, with their atoms at rest after relaxations by a learned potential and then PBEsol. That potential alone chose the place between the sites. The cells' scatter leaves a value unsure by several per cent or more, in all the methods alike, so close members' order is unsure. We didn't calculate whether a crystal would hold so much disorder. We compared about 680 of our results with about 3 defects for each 100 sites, in PBEsol, with the dilute limit by another method and program, which they needn't match exactly. In hosts with ample carriers, about 530 defects with no spin gave a median of 0.99 times that limit, with four fifths between 0.78 and 1.22 times, and all between 0.3 and 2.5. Another 70 weak scatterers, whose limit is under 5 µΩ·cm, gave 0.8 to 2.3 times, and 34 that were run with spin 0.2 to 1.9. In semimetals and other hosts with few carriers, 46 gave 0.1 to 3.3 times. That leaves out the cases that we call unresolved and ten whose guests lay in another place, and no larger amount was compared. The functionals share these errors, so their spread is no bound on them. This method narrowly passed its lab check on crystals. r²SCAN (or PBEsol, for three with moments) was off by a factor of 1.32 on average, where our limit for passing is 1.35, against the measured residual resistivities of 21 crystals with 2 to 26% of vacancies or solutes. It gave 0.6 to 1.3 times the measured value, but 3.5 times for one nitride whose perfect crystal is unstable. It put in the right order all ten pairs that differ only in amount, and whose measured values differ by over 20%. None had interstitials or exchanged atoms, and none was of NiAl, TiN, Ru, Mo, Rh or Ir."]}]}